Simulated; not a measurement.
{"defect": "a vacancy of Si", "passivant": "3 H", "place": "0.9 Å into the Si₀.₇₅Ge₀.₂₅ from interface 1, strained Si₀.₇₅Ge₀.₂₅(001) under SiO₂", "stack": "SiO₂ on strained Si₀.₇₅Ge₀.₂₅(001)", "series": ["H at one Si vacancy (at Si104, a vacancy of Si) in a stack of SiO₂ on strained Si₀.₇₅Ge₀.₂₅(001), by the number of passivating atoms"], "model": "The clean cell has 208 atoms and is 10.9 × 10.9 Å in the plane. It repeats 18 Å of Si₀.₇₅Ge₀.₂₅ and 12 Å of amorphous SiO₂, with no vacuum. In the plane the Si₀.₇₅Ge₀.₂₅ has r²SCAN's lattice constant of Si (a = 5.444 Å). The alloy is ordered, but its atoms that bond to the film's anions are all Si, and so are those that bear H. Its band edges are those of a 16-atom cell of another order, which in r²SCAN lay within 0.06 eV (about 10% of the gap) of the mean of six random 64-atom ones. The film is one small, fully bonded network of about 2.2 g/cm³, which stands in for the glass. The channel's atoms with one, two and three bonds to O number 2, 5 and 2 at interface 1, and 2, 5 and 0 at interface 2. The cell has the bonds of a model of SiO₂ on Si(001). That is one of 48 networks that were annealed by switching bonds under a model of springs, with six H atoms on chosen sorts of site. The learned potential PET-MAD relaxed the lowest, and r²SCAN chose among eight for a low energy, a clean gap, a small field in the channel and a usual density. The cell was aged until 47 anneals and pushes with PET-MAD proposed nothing that r²SCAN put 0.01 eV lower. r²SCAN then relaxed its atoms and its period. A real interface has many local structures, and this is only one. The disorder of so small a cell leaves a built-in field of about 0.5 V/nm in the film, in HSE06, which shifts its levels with depth. The alloy's order has two planes of pure Si and two of half Ge in turn, which a trend with depth will follow. The three planes beside interface 2 have no Ge.", "method": "Plane-wave PAW DFT in our DFT code, with waves that fade out about a cutoff of 510 eV and end at 561, the one k-point (¼, ¼, ¼) and 0.01 eV of Gaussian smearing. The meta-GGA r²SCAN and the screened hybrid HSE06 each relaxed all the atoms, at a fixed lattice. The learned potential PET-MAD, which knows no charge, relaxed 72 starts of the bare defect and 62 with the passivant, and proposed their forms. Rough neutral single points, and then the relaxed states' orbitals, suggested which charges could be stable with the Fermi level between about -1.6 and 2.5 eV on HSE06's scale below. No charge past ±4 was tried, nor past ±2 in a cell that differs from the clean one only by an O atom or an added H. r²SCAN relaxed the likeliest forms, and any that were built by rule, with the charge 0, −1, −2 or −4 when bare and +3, +2, +1, 0 or −1 with the passivant. In each charge that the bare defect or the passivated one held, it also relaxed any new form among the lowest two that another learned potential found from those forms and 32 or more distortions. For the bare and the passivated defect that search had two rounds, whose starts and forms are counted together, repeats included. The second had more and other distortions, and handed up to twice as many forms to r²SCAN. HSE06 relaxed the lowest of them, and further starts. Each charge's lowest state was then solved again with a free spin and a search for lower electronic states. A charge counts only if it stays at the defect, and its periodic images are removed by this study's own solution of Komsa and Pasquarello's model for layered dielectrics. The single points are only of the charges that HSE06 holds. So small a cell can't show a shallow level. A layer's band edges are calculated apart, in the same functional on a k-mesh, and lined up by the potential at its inner atoms. They are the bulk material's, and lack a thin layer's confinement, though a monolayer's are those of the lone sheet. A crystal's have r²SCAN's shift from spin–orbit coupling, which nothing else has, and a glass's lie in the tails of its bands. No energy has vibrations or temperature.", "known_errors": "Against 10 measured activation energies of H₂'s reaction with dangling bonds and of the H's loss, with zero-point terms, HSE06 was 0.35 eV off on average (16% of their size). That missed our marks, but beat predicting no change between like cases. The others' mean misses were: HISS 0.36 eV (17%), r²SCAN 0.39 eV (18%). At the Si and Ge of a channel, its barriers counted from H₂ in the gas were on average 0.33 eV too low (21%), and its energies to free an H atom 0.48 eV too high (18%). Some of the measured barriers count from H₂ dissolved in the oxide, which could move that first error by 0.1 eV (6%) either way. Those are all in Si, SiGe, SiC or SiO₂, and no other material's, passivant's or step's energy was checked. r²SCAN's anharmonic X–H stretches were on average 2.6% from 12 measured ones, some of them on free surfaces. That failed our check, as it did no better between like cases than predicting no change. Against 10 measured levels of dangling bonds at Si and SiC under SiO₂, HSE06 was 0.58 eV off on average (28% of the gap). That failed our check, as it did no better between like cases than predicting no change. On Si its +1/0 levels were on average 0.31 eV too low (28%), and its 0/−1 levels 0.13 eV too high (12%). On SiC those of a C adatom over a second-layer C, which may not be the measured centre, were 2.01 eV too high (62%). Against 46 measured levels of main-group defects in bulk crystals, placed in the middle of such stacks' channels, HSE06 gave a value for 43, and was 0.13 eV off on average (7% of the gap). That missed our marks, but beat predicting no change between like cases. Against 24 measured levels of transition metals placed likewise, HSE06 was 0.18 eV off on average (13% of the gap). That passed our check. Against 9 measured levels in insulators, which are less surely assigned, HSE06 gave a value for 7, and was 0.54 eV off on average (8% of the insulator's calculated gap), mostly too low. That missed our marks, but beat predicting no change between like cases. Against 36 measured valence offsets at insulators, HSE06 was 0.73 eV off on average (36% of their size), mostly too low. That missed our marks, but beat predicting no change between like cases. HSE06's isotropic hyperfine couplings were a median of 22% from 9 measured ones. That missed our marks, but beat predicting no change between like cases. A 4×4 k-mesh moved r²SCAN's formation energies of seven defects by up to 0.03 eV (about 1%) in a stack on Si that is 12 Å wide, and a Si vacancy's by 0.18 eV (about 5%) in one of 11 Å. The search for forms had one round unless the method says two, and it can miss a lower one, above all in a glass. After one round, a harder search put some charge over 0.1 eV lower in r²SCAN in 18 of 70 random defects, by 0.55 eV on average (19% of those formation energies) and up to 1.3. After two, a third round did so in 8 of 50 others, by 0.47 eV on average (23% of those formation energies) and up to 1.0. A state with fewer than two unpaired electrons had our DFT code's light search for lower electronic states, and its standard one lowered none of 180 such states. In 139 defects, VASP's r²SCAN levels on the same structures differed by 0.02 eV on average (0.8% of the first layer's HSE06 gap). In 73 cases drawn at random, a wider search from another seed found a passivated form over 0.1 eV lower in r²SCAN for 21, by up to 3.44 eV (74% of its binding energy). In 69 cases, VASP's r²SCAN binding energy on the same structures differed by 0.03 eV on average (0.5%).", "notes": ["The lone interstitial: In HSE06's charge +1 it brings the new bonds Si55–H209 and Ge61–H209. In HSE06's charge −1 it brings the new bond Si64–H209.", "At a level outside the gap of Si₀.₇₅Ge₀.₂₅, one of the two charges would in time give its carrier to those bands. It stays at the defect here, since this thin cell's gap is wider or its own atoms hold it.", "Bare: In HSE06's charge 0 and −1 a neighbouring Si has moved into the vacant site and left its own, which makes another defect. So a level between such a charge and another joins two different defects.", "Bare: In HSE06 these atoms have left their sites in the clean stack, by up to 3.2 Å: in charge 0 and −1, O107; in charge −2, Si96, Ge103 and O107. The energies and levels of such a charge include that rearrangement.", "Bare: In HSE06's charge −2 the defect's rebonding has left Ge95 short of a bond, about 5 Å away and 2.0 Å into the Si₀.₇₅Ge₀.₂₅ from interface 1, strained Si₀.₇₅Ge₀.₂₅(001) under SiO₂. A carrier on such an atom counts as staying at the defect, but the place given and the model of the images don't follow it there. "], "conventions": "Edges, levels and orbitals count from each functional's own valence edge of Si₀.₇₅Ge₀.₂₅, where that layer comes nearest to the bare defect, though a lone interstitial inside that layer counts from the edge at its own place. A built-in field makes that edge vary with depth, which moves any energy that changes the charge. A binding energy is what it takes to remove the passivant, and a reaction energy is negative where passivation gives energy off. An energy at an edge or at mid-gap has the Fermi level there in Si₀.₇₅Ge₀.₂₅, and each defect in its lowest held charge. Atoms keep their numbers in the clean stack, added ones follow those, and z runs across the layers. Each near atom is at its periodic image nearest the defect, so a bond may cross the cell's edge. An IAO charge is an atom's charge in our DFT code's intrinsic atomic orbitals.", "band_edges_eV": {"HSE06": {"Si₀.₇₅Ge₀.₂₅": {"valence": 0.0, "conduction": 0.91}, "amorphous SiO₂": {"valence": -3.75, "conduction": 3.73}}, "HISS": {"Si₀.₇₅Ge₀.₂₅": {"valence": 0.0, "conduction": 1.17}, "amorphous SiO₂": {"valence": -4.27, "conduction": 4.28}}, "TASK": {"Si₀.₇₅Ge₀.₂₅": {"valence": 0.0, "conduction": 0.84}, "amorphous SiO₂": {"valence": -3.57, "conduction": 4.93}}, "r²SCAN": {"Si₀.₇₅Ge₀.₂₅": {"valence": 0.0, "conduction": 0.57}, "amorphous SiO₂": {"valence": -3.15, "conduction": 3.22}}, "G₀W₀ from HSE06, in the bulk crystal, on HSE06's scale, with no like correction to the defect's levels": {"known_error": "G₀W₀'s edges aren't shown to be better than the hybrids'. It has no vertex terms or vibrations, its gap of Si is 1.41 eV, or 26% over the 1.12 measured at room temperature, and a start from r²SCAN made seven crystals' gaps 6 to 15% narrower.", "Si₀.₇₅Ge₀.₂₅": {"valence": -0.55, "conduction": 0.63}}}, "binding_energy_eV": {"against 3 free H atoms": {"with both in charge 0": {"HSE06": 6.52, "HISS": 6.81, "r²SCAN": 6.49}, "with both in charge −1": {"HSE06": 6.11, "HISS": 6.25, "r²SCAN": 6.15}, "at the valence edge": {"HSE06": 6.97, "HISS": 7.4, "r²SCAN": 6.7}, "at mid-gap": {"HSE06": 6.52, "HISS": 6.82, "r²SCAN": 6.49}, "at the conduction edge": {"HSE06": 6.25, "HISS": 6.44, "r²SCAN": 6.37}}, "against 3 separate atoms of interstitial H, as found at one place 8.3 Å into the Si₀.₇₅Ge₀.₂₅": {"at the valence edge, where HSE06 gives that the charge +1": {"HSE06": 3.49, "r²SCAN": 3.56}, "at mid-gap, where HSE06 gives that the charge −1": {"HSE06": 4.4, "r²SCAN": 3.98}, "at the conduction edge, where HSE06 gives that the charge −1": {"HSE06": 2.76, "r²SCAN": 3.01}}}, "reaction_energy_at_mid-gap_eV": {"exchanging atoms with H₂ molecules": {"HSE06": 0.28, "HISS": -0.03, "r²SCAN": 0.51}}, "effect on the gap of Si₀.₇₅Ge₀.₂₅": {"bare, it has a deep level in the gap; with the passivant, it has a deep level in the gap": ["HSE06", "HISS", "TASK", "r²SCAN"]}, "lowest_held_charges_as_the_Fermi_level_rises_through_that_gap": {"bare": {"HSE06": ["0", "−1"], "HISS": ["0", "−1"], "TASK": ["0", "−1"], "r²SCAN": ["0", "−1"]}, "passivated": {"HSE06": ["+1", "0"], "HISS": ["+1", "0"], "TASK": ["+1", "0"], "r²SCAN": ["+1", "0"]}}, "charge_transition_levels_eV": {"bare": {"−1/−2": {"HSE06": 1.06, "HISS": 1.26, "TASK": 1.21, "r²SCAN": 0.84}}, "passivated": {"+1/0": {"HSE06": 0.46, "HISS": 0.59, "TASK": 0.21, "r²SCAN": 0.21}, "0/−1": {"HSE06": 1.05, "HISS": 1.36, "TASK": 0.88, "r²SCAN": 0.8}}}, "agreement_of_the_functionals": {"spread_of_the_binding_energy_at_mid-gap": "0.33 eV, or 5% of HSE06's binding energy", "all_give_the_reaction_with_the_elements_one_sign": false}, "bare_at_mid-gap_in_HSE06": [{"charge": "0", "net_spin_moment_mu_B": 0, "atoms": [{"atom": "O196", "bonds_angstrom": {"Si131": 1.628, "Si96": 1.631}, "bond_angles_degrees": [142.1], "iao_charge": -0.92, "iao_charge_in_the_clean_stack": -0.91}, {"atom": "O144", "bonds_angstrom": {"Si96": 1.64, "Si101": 1.65}, "bond_angles_degrees": [143.5], "iao_charge": -0.89, "iao_charge_in_the_clean_stack": -0.88}, {"atom": "Si96", "bonds_angstrom": {"O107": 1.63, "O196": 1.631, "O144": 1.64, "Ge103": 2.509}, "bond_angles_degrees": [96.5, 104.1, 105.4, 109.3, 113.5, 126.6], "iao_charge": 1.44, "iao_charge_in_the_clean_stack": -0.08}, {"atom": "Si89", "bonds_angstrom": {"O107": 1.673, "Si86": 2.339, "Si83": 2.345, "Si97": 2.387}, "bond_angles_degrees": [95.3, 101.4, 107.9, 110.0, 117.7, 123.9], "iao_charge": 0.47, "iao_charge_in_the_clean_stack": 0.47}, {"atom": "Si87", "bonds_angstrom": {"Si79": 2.327, "Si78": 2.343, "Ge93": 2.5}, "bond_angles_degrees": [103.4, 105.8, 106.0], "iao_charge": -0.03, "iao_charge_in_the_clean_stack": 0.02}, {"atom": "Si88", "bonds_angstrom": {"Si80": 2.332, "Si75": 2.351, "Ge91": 2.5}, "bond_angles_degrees": [102.3, 105.9, 110.0], "iao_charge": 0.03, "iao_charge_in_the_clean_stack": 0.03}, {"atom": "Si97", "bonds_angstrom": {"O197": 1.625, "O108": 1.644, "Si102": 2.383, "Si89": 2.387}, "bond_angles_degrees": [104.8, 108.2, 109.9, 110.4, 110.6, 112.8], "iao_charge": 1.04, "iao_charge_in_the_clean_stack": 1.44}, {"atom": "O107", "bonds_angstrom": {"Si96": 1.63, "Si89": 1.673}, "bond_angles_degrees": [139.5], "iao_charge": -0.89, "iao_charge_in_the_clean_stack": -0.92}], "distances_across_the_defect_angstrom": {"O196–Si96": 1.63, "O144–Si96": 1.64, "O196–O144": 2.67, "Si96–Si89": 3.1, "O144–Si89": 3.42, "O196–Si89": 3.8}, "new_bonds_angstrom": {"Si89–Si97": 2.39, "Si96–O107": 1.63, "Si96–O144": 1.64, "Si96–O196": 1.63}, "broken_bonds_angstrom": {"Si87–Si96": 3.54, "Si88–Si96": 3.93, "Si97–O107": 3.49}, "largest_move_of_a_host_atom_angstrom": {"within 5 Å": 3.05, "beyond": 0.16}, "localised_orbitals": [{"eV": 0.8, "spin": "both", "filling": 0.0, "share_on_the_near_atoms": 0.51, "largest_shares": {"Si88": 0.22, "Si87": 0.19, "Ge91": 0.05, "Ge93": 0.05}}], "included_correction_for_periodic_images_eV": 0.0}], "passivated_in_HSE06": [{"charge": "+1", "net_spin_moment_mu_B": 0, "atoms": [{"atom": "H209", "bonds_angstrom": {"O196": 0.963}, "iao_charge": 0.41}, {"atom": "H210", "bonds_angstrom": {"O144": 0.963}, "iao_charge": 0.41}, {"atom": "H211", "bonds_angstrom": {"Si89": 1.657, "Si96": 1.763}, "bond_angles_degrees": [163.1], "iao_charge": -0.14}, {"atom": "O196", "bonds_angstrom": {"H209": 0.963, "Si131": 1.631}, "bond_angles_degrees": [120.1], "iao_charge": -0.87, "iao_charge_in_the_clean_stack": -0.91}, {"atom": "O144", "bonds_angstrom": {"H210": 0.963, "Si101": 1.64}, "bond_angles_degrees": [115.0], "iao_charge": -0.84, "iao_charge_in_the_clean_stack": -0.88}, {"atom": "Si96", "bonds_angstrom": {"H211": 1.763, "Si87": 2.354, "Si88": 2.358, "Ge103": 2.425}, "bond_angles_degrees": [93.2, 93.9, 110.2, 115.0, 117.3, 124.8], "iao_charge": 0.27, "iao_charge_in_the_clean_stack": -0.08}, {"atom": "Si89", "bonds_angstrom": {"O107": 1.623, "H211": 1.657, "Si83": 2.322, "Si86": 2.325}, "bond_angles_degrees": [101.9, 103.9, 106.1, 113.2, 114.6, 115.2], "iao_charge": 0.77, "iao_charge_in_the_clean_stack": 0.47}], "distances_across_the_defect_angstrom": {"O196–O144": 2.92, "O196–Si96": 3.25, "O144–Si89": 3.34, "Si96–Si89": 3.38, "O144–Si96": 3.47, "O196–Si89": 3.67}, "new_bonds_angstrom": {"Si89–H211": 1.66, "Si96–H211": 1.76, "O144–H210": 0.96, "O196–H209": 0.96}, "largest_move_of_a_host_atom_angstrom": {"within 5 Å": 1.25, "beyond": 0.5}, "localised_orbitals": [{"eV": 0.55, "spin": "both", "filling": 0.0, "share_on_the_near_atoms": 0.59, "largest_shares": {"Si96": 0.21, "H211": 0.12, "Si89": 0.12, "Ge103": 0.04}}], "included_correction_for_periodic_images_eV": 0.03}, {"charge": "0", "net_spin_moment_mu_B": 1, "atoms": [{"atom": "H209", "bonds_angstrom": {"O196": 0.963}, "iao_charge": 0.41}, {"atom": "H210", "bonds_angstrom": {"O144": 0.961}, "iao_charge": 0.4}, {"atom": "H211", "bonds_angstrom": {"Si89": 1.551}, "iao_charge": -0.12}, {"atom": "O196", "bonds_angstrom": {"H209": 0.963, "Si131": 1.626}, "bond_angles_degrees": [121.3], "iao_charge": -0.86, "iao_charge_in_the_clean_stack": -0.91}, {"atom": "O144", "bonds_angstrom": {"H210": 0.961, "Si101": 1.636}, "bond_angles_degrees": [117.1], "iao_charge": -0.84, "iao_charge_in_the_clean_stack": -0.88}, {"atom": "Si96", "bonds_angstrom": {"Si87": 2.345, "Si88": 2.346, "Ge103": 2.397}, "bond_angles_degrees": [110.0, 110.7, 117.9], "iao_charge": 0.06, "iao_charge_in_the_clean_stack": -0.08}, {"atom": "Si89", "bonds_angstrom": {"H211": 1.551, "O107": 1.641, "Si83": 2.31, "Si86": 2.317}, "bond_angles_degrees": [102.9, 103.3, 105.3, 113.7, 114.3, 115.5], "iao_charge": 0.65, "iao_charge_in_the_clean_stack": 0.47}], "distances_across_the_defect_angstrom": {"O196–O144": 2.89, "O196–Si96": 3.23, "O144–Si89": 3.37, "Si96–Si89": 3.48, "O144–Si96": 3.49, "O196–Si89": 3.74}, "new_bonds_angstrom": {"Si89–H211": 1.55, "O144–H210": 0.96, "O196–H209": 0.96}, "largest_move_of_a_host_atom_angstrom": {"within 5 Å": 1.23, "beyond": 0.59}, "hirshfeld_spins": {"Si96": 0.39, "Si89": 0.11}, "hyperfine_couplings_MHz": [{"atom": "Si96", "isotope": "Si-29", "isotropic": -410.6, "principal_values": [-520.0, -357.4, -354.4]}, {"atom": "Si89", "isotope": "Si-29", "isotropic": -180.0, "principal_values": [-218.0, -161.5, -160.4]}, {"atom": "H211", "isotope": "H-1", "isotropic": -48.2, "principal_values": [-67.0, -66.0, -11.6]}, {"atom": "Ge95", "isotope": "Ge-73", "isotropic": -15.2, "principal_values": [-18.2, -14.1, -13.2]}], "localised_orbitals": [{"eV": 0.28, "spin": "up", "filling": 1.0, "share_on_the_near_atoms": 0.61, "largest_shares": {"Si96": 0.28, "H211": 0.12, "Si89": 0.07, "Ge103": 0.06}}], "included_correction_for_periodic_images_eV": 0.0, "near_atoms_angstrom": {"H209": [0.9, -0.28, 0.84], "O196": [0.45, -1.05, 1.21], "O144": [-1.07, 1.25, 0.35], "H211": [0.35, -0.3, -1.63], "H210": [-1.38, 0.64, 1.03], "O107": [1.81, 1.31, -0.38], "Si89": [1.4, 0.81, -1.89], "Si96": [-1.04, -1.65, -1.58], "Si101": [-2.17, 2.3, -0.25], "Si131": [1.28, -2.27, 1.89], "Ge103": [-2.35, -2.66, 0.15], "O197": [2.05, 2.69, 1.72], "Si87": [-2.4, -0.3, -2.93], "O190": [2.62, -2.62, 1.05], "O174": [-3.34, -0.02, 2.13], "Si86": [0.31, 2.42, -3.14], "O173": [-0.01, 2.14, 3.41], "O204": [1.76, -1.82, 3.37], "Si88": [0.31, -3.05, -2.9], "O192": [2.24, 0.84, 3.56], "O171": [-2.77, 3.18, 0.98], "Si83": [3.06, -0.32, -3.05], "Si105": [-3.97, -1.29, 1.26], "Si75": [1.65, -1.69, -4.32]}}, {"charge": "−1", "net_spin_moment_mu_B": 0, "atoms": [{"atom": "H209", "bonds_angstrom": {"O196": 0.986}, "iao_charge": 0.35}, {"atom": "H210", "bonds_angstrom": {"O144": 0.96}, "iao_charge": 0.41}, {"atom": "H211", "bonds_angstrom": {"Si89": 1.496}, "iao_charge": -0.12}, {"atom": "O196", "bonds_angstrom": {"H209": 0.986, "Si131": 1.617}, "bond_angles_degrees": [117.2], "iao_charge": -0.87, "iao_charge_in_the_clean_stack": -0.91}, {"atom": "O144", "bonds_angstrom": {"H210": 0.96, "Si101": 1.629}, "bond_angles_degrees": [120.3], "iao_charge": -0.83, "iao_charge_in_the_clean_stack": -0.88}, {"atom": "Si96", "bonds_angstrom": {"Si88": 2.357, "Si87": 2.371, "Ge103": 2.407}, "bond_angles_degrees": [102.5, 105.2, 113.4], "iao_charge": -0.23, "iao_charge_in_the_clean_stack": -0.08}, {"atom": "Si89", "bonds_angstrom": {"H211": 1.496, "O107": 1.628, "Si83": 2.295, "Si86": 2.298}, "bond_angles_degrees": [99.4, 100.5, 106.5, 113.9, 114.5, 118.9], "iao_charge": 0.65, "iao_charge_in_the_clean_stack": 0.47}], "distances_across_the_defect_angstrom": {"O196–O144": 2.96, "O196–Si96": 3.17, "O144–Si96": 3.43, "O144–Si89": 3.48, "Si96–Si89": 3.49, "O196–Si89": 4.08}, "new_bonds_angstrom": {"Si89–H211": 1.5, "O144–H210": 0.96, "O196–H209": 0.99}, "largest_move_of_a_host_atom_angstrom": {"within 5 Å": 1.1, "beyond": 0.6}, "localised_orbitals": [{"eV": 0.67, "spin": "both", "filling": 1.0, "share_on_the_near_atoms": 0.69, "largest_shares": {"Si96": 0.26, "Ge103": 0.08, "H211": 0.08, "H209": 0.08}}], "included_correction_for_periodic_images_eV": 0.02}], "hydrogen's_vibrations_in_r²SCAN": {"charge": "0", "stretches_with_only_that_bond's_atoms_moving_per_cm": [{"bond": "O144–H210", "length_angstrom": 0.965, "with_H": {"harmonic": 3767, "anharmonic_fundamental": 3591}, "with_D": {"harmonic": 2742, "anharmonic_fundamental": 2649}}, {"bond": "Si89–H211", "length_angstrom": 1.567, "with_H": {"harmonic": 1381, "anharmonic_fundamental": 1158}, "with_D": {"harmonic": 993, "anharmonic_fundamental": 842}}], "harmonic_modes_of_its_H_with_all_other_atoms_held_per_cm": [363, 525, 692, 738, 827, 859, 1370, 3596, 3660], "their_zero_point_energy_eV": {"H": 0.783, "D": 0.554}}, "higher_forms_with_the_passivant": {"charge +1": {"r²SCAN": [{"eV_higher": 0.14, "net_spin_moment_mu_B": 0, "new_bonds_angstrom": {"Si89–H211": 1.67, "Si96–H211": 1.76, "O144–H210": 0.97, "O196–H209": 0.96}}, {"eV_higher": 0.35, "net_spin_moment_mu_B": 0, "new_bonds_angstrom": {"Si83–H211": 1.49, "Si89–Si96": 2.45, "Si89–O144": 1.86, "O144–H210": 0.98, "O196–H209": 0.97}, "broken_bonds_angstrom": {"Si83–Si89": 3.56}}, {"eV_higher": 0.46, "net_spin_moment_mu_B": 0, "new_bonds_angstrom": {"Si89–Si96": 2.48, "Si96–H211": 1.67, "Ge103–H211": 1.73, "O144–H210": 0.97, "O196–H209": 0.97}, "broken_bonds_angstrom": {"Si96–Ge103": 3.27}}, {"eV_higher": 0.63, "net_spin_moment_mu_B": 0, "new_bonds_angstrom": {"Si89–Si96": 2.56, "O144–H210": 0.99, "O144–H211": 1.0, "O196–H209": 0.97}}, {"eV_higher": 0.68, "net_spin_moment_mu_B": 0, "new_bonds_angstrom": {"Si86–H211": 1.59, "Si89–Si96": 2.5, "Si89–H211": 1.61, "O144–H210": 0.97, "O196–H209": 0.97}, "broken_bonds_angstrom": {"Si86–Si89": 3.17}}, {"eV_higher": 4.06, "net_spin_moment_mu_B": 0, "new_bonds_angstrom": {"Si87–Ge103": 2.4, "Si88–Ge103": 2.4, "Si89–Ge103": 2.49, "Si96–Si105": 2.44, "Si96–O144": 1.67, "Si96–O196": 1.68, "O190–H209": 0.98, "O191–H211": 0.97, "O197–H210": 0.97}, "broken_bonds_angstrom": {"Si87–Si96": 3.79, "Si88–Si96": 4.4, "Ge95–Ge103": 4.13, "Ge103–Si105": 4.19, "Ge103–Si125": 4.83, "Si125–O191": 2.86}}]}, "charge 0": {"r²SCAN": [{"eV_higher": 0.05, "net_spin_moment_mu_B": 1, "new_bonds_angstrom": {"Si89–H211": 1.56, "O144–H210": 0.97, "O196–H209": 0.97}}, {"eV_higher": 0.15, "net_spin_moment_mu_B": 1, "new_bonds_angstrom": {"Si89–H211": 1.56, "O144–H209": 0.97, "O196–H210": 0.96}}, {"eV_higher": 0.8, "net_spin_moment_mu_B": 1, "new_bonds_angstrom": {"Si83–O107": 1.63, "Si89–Si97": 2.3, "Si89–H211": 1.51, "O144–H210": 0.97, "O196–H209": 0.97}, "broken_bonds_angstrom": {"Si83–Si89": 3.06, "Si97–O107": 3.06}}, {"eV_higher": 0.84, "net_spin_moment_mu_B": 1, "new_bonds_angstrom": {"Si86–H211": 1.61, "Si89–Si96": 2.43, "Si89–H211": 1.62, "O144–H210": 0.97, "O196–H209": 0.97}, "broken_bonds_angstrom": {"Si86–Si89": 3.21}}, {"eV_higher": 1.41, "net_spin_moment_mu_B": 1, "new_bonds_angstrom": {"Si89–H211": 1.48, "Si96–O144": 1.66, "O144–H210": 0.98, "O196–H209": 0.97}, "broken_bonds_angstrom": {"Si101–O144": 2.83}}]}, "charge −1": {"r²SCAN": [{"eV_higher": 0.6, "net_spin_moment_mu_B": 0, "new_bonds_angstrom": {"Si83–O107": 1.64, "Si89–Si97": 2.28, "Si89–H211": 1.47, "O144–H210": 0.97, "O196–H209": 0.98}, "broken_bonds_angstrom": {"Si83–Si89": 3.06, "Si97–O107": 3.23}}, {"eV_higher": 0.71, "net_spin_moment_mu_B": 0, "new_bonds_angstrom": {"Si86–H211": 1.64, "Si89–Si96": 2.41, "Si89–H211": 1.59, "O144–H210": 0.97, "O196–H209": 0.97}, "broken_bonds_angstrom": {"Si86–Si89": 3.21}}]}}, "charges_tried_and_not_held_with_the_passivant": {"r²SCAN": {"+3": "a hole lay in the stack's own filled states, wholly or in part"}}, "run_times": ["r²SCAN relaxation in our DFT code, 64 runs (207 to 209 atoms): 37 to 760 s each on 16 vCPUs (AMD EPYC, AMD EPYC 9755, AMD EPYC 9R45, Intel Xeon, Intel Xeon 6975P-C, Intel Xeon Platinum 8488C).", "search of the defect's forms with the learned potential PET-MAD, 6 runs (207 to 210 atoms): 221 to 712 s each on 16 vCPUs (AMD EPYC, Intel Xeon).", "r²SCAN single point with a search for lower states in our DFT code, 7 runs (207 to 209 atoms): 89 to 239 s each on 16 vCPUs (AMD EPYC, AMD EPYC 9755, AMD EPYC 9R45, Intel Xeon 6975P-C).", "r²SCAN rough single points on the proposed forms in our DFT code, 20 runs (207 to 210 atoms): 52 to 205 s each on 16 vCPUs (AMD EPYC, AMD EPYC 9755, Intel Xeon, Intel Xeon 6975P-C).", "relaxations with a learned potential, and not DFT, 18 runs (207 to 210 atoms): 5 to 22 s each on one shared H100.", "HSE06 relaxation in our DFT code, 11 runs (207 to 209 atoms): 219 to 1,357 s each on 16 vCPUs (AMD EPYC, AMD EPYC 9755, AMD EPYC 9R45, Intel Xeon, Intel Xeon 6975P-C).", "HSE06 single point with a search for lower states in our DFT code, 4 runs (208 to 210 atoms): 29 to 34 s each on one H100.", "HSE06 single point with a search for lower states in our DFT code, 6 runs (207 to 209 atoms): 488 to 1,226 s each on 32 vCPUs (AMD EPYC, AMD EPYC 9755, Intel Xeon).", "HISS single point with a search for lower states in our DFT code, 3 runs (207 atoms): 510 to 951 s each on 32 vCPUs (AMD EPYC, AMD EPYC 9755, Intel Xeon).", "HISS single point with a search for lower states in our DFT code (208 atoms): 58 s on one H200.", "TASK single point with a search for lower states in our DFT code, 4 runs (207 to 208 atoms): 91 to 315 s each on 16 vCPUs (AMD EPYC, AMD EPYC 9755, Intel Xeon 6975P-C).", "r²SCAN relaxation in our DFT code, 46 runs (208 to 210 atoms): 10 to 36 s each on one H100.", "r²SCAN single point with a search for lower states in our DFT code, 4 runs (210 atoms): 12 to 34 s each on one H100.", "HSE06 relaxation in our DFT code, 4 runs (210 atoms): 19 to 37 s each on one H100.", "HISS single point with a search for lower states in our DFT code, 3 runs (210 atoms): 58 to 88 s each on one H100.", "TASK single point with a search for lower states in our DFT code, 3 runs (210 atoms): 11 to 17 s each on one H100.", "r²SCAN displacements of hydrogen in our DFT code (210 atoms): 2,785 s on 16 vCPUs (AMD EPYC 9755)."]}